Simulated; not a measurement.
{"formula": "CaGa2Si2", "space_group": "P-3m1", "property": "band gap", "method": {"name": "HSE06, without phonons or spin–orbit coupling", "program": "dft", "known_error": "In our tests HSE06 closed several narrow gaps, of up to 0.3 eV, and an optical one of 0.75 eV. A zero can also be false where the real crystal has a lower symmetry."}, "values": {"band_gap_eV": 0.0}, "structure": {"cell": {"a": 4.118, "c": 7.122}, "sites": [["Ca", "1a", 0, 0, 0], ["Ga", "2d", "1/3", "2/3", 0.358], ["Si", "2d", "1/3", "2/3", 0.7317]], "relaxed_in": "r²SCAN", "starting_structure": "a calculated one from the Alexandria database"}, "ground_state": {"method": "r²SCAN", "program": "dft", "energy_above_hull_meV_per_atom": 97, "band_gap_eV": 0.0, "magnetic_order": "none"}, "run_times": {"this_property": ["HSE06 single point with band energies (5 atoms, 196 k-points, bands at 5 k-points): 19 s on 16 vCPUs (AMD EPYC)."]}}